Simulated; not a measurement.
{"formula": "BaAgAl", "space_group": "C2/m", "property": "Bader charges", "method": {"name": "r²SCAN, with Bader's analysis of the density", "program": "our DFT code", "known_error": "In our tests on over 100 crystals, our DFT code's and VASP's mean charges of an element differed by 0.01 e in the median, and by about 0.3 e at most, in perchlorates, where our DFT code's match a calculation with all the electrons."}, "notes": ["A Bader charge is not an oxidation state: in a salt it's usually smaller, and in an alloy it also counts how the atoms share the space.", "Our own script averages the atoms' charges, and gives any maximum of the density on a bond between two like atoms of a non-metal or metalloid to those atoms.", "Electrons between the atoms, as in an electride, count as an atom's unless the density has a maximum there."], "structure": {"cell": {"a": 12.015, "b": 4.563, "c": 7.203, "beta": 117.26}, "sites": [["Ba", "4i", 0.0903, 0, 0.3033], ["Ag", "4i", 0.3821, 0, 0.3029], ["Al", "4i", 0.2457, 0, 0.8921]], "relaxed_in": "r²SCAN", "starting_structure": "a calculated one from the Alexandria database"}, "values": {"mean_charges_e": {"Ba": 1.17, "Ag": -1.18, "Al": 0.01}, "mean_basin_volumes_Å3": {"Ba": 30.8, "Ag": 30.9, "Al": 26.1}}, "ground_state": {"method": "r²SCAN", "program": "our DFT code", "energy_above_hull_meV_per_atom": 47, "magnetic_order": "none"}, "run_times": {"this_property": ["Our DFT code, r²SCAN single point with Bader charges (6 atoms, 525 k-points): 25 s on 4 vCPUs (AMD EPYC)."]}}